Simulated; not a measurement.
{"formula": "TbPo", "space_group": "Fm-3m", "property": "Bader charges", "method": {"name": "r²SCAN+rVV10, with Bader's analysis of the density", "program": "our DFT code", "known_error": "In our tests on ten compounds of lanthanides with 4f in the core, our DFT code's charge on the lanthanide was 0.03 to 0.08 e higher than VASP's, and no other element's differed by more."}, "notes": ["A Bader charge is not an oxidation state: in a salt it's usually smaller, and in an alloy it also counts how the atoms share the space.", "Our own script averages the atoms' charges, and gives any maximum of the density on a bond between two like atoms of a non-metal or metalloid to those atoms.", "Electrons between the atoms, as in an electride, count as an atom's unless the density has a maximum there.", "The values leave out spin–orbit coupling.", "The remaining notes are on the crystal's structure and ground state.", "A real form can lie above another if it is made at high pressure or temperature. DFT can also misrank two forms, as r²SCAN puts rutile above anatase, and hcp Co above bcc.", "Nearly all the compounds of Po from which the hull is built are copies of like elements' compounds, so a missing competing phase is likelier than usual.", "Tb is calculated as trivalent, with its 4f electrons held in the core, so their moment and levels are left out. Its PAW file is pslibrary's, regenerated with an added f projector that was set by agreement with VASP.", "The ground state's values with spin–orbit coupling are our DFT code's without it, plus the changes that VASP finds in r²SCAN, since our DFT code can't add it with our PAW files that hold 4f electrons in the core."], "structure": {"cell": {"a": 6.297}, "sites": [["Tb", "4a", 0, 0, 0], ["Po", "4b", 0.5, 0.5, 0.5]], "relaxed_in": "r²SCAN+rVV10", "starting_structure": "a measured one from the Crystallography Open Database"}, "values": {"mean_charges_e": {"Tb": 1.46, "Po": -1.46}, "mean_basin_volumes_Å3": {"Tb": 20.1, "Po": 42.4}}, "ground_state": {"method": "r²SCAN+rVV10", "program": "our DFT code", "energy_above_hull_meV_per_atom": 66, "magnetic_order_without_4f_moments": "none"}, "notes_on_the_results": {"notes": ["The remaining notes are on the crystal's structure and ground state.", "The crystal lies 66 meV per atom above another structure of this formula, one built by analogy with a form of TbTe, in space group P-6m2."]}, "run_times": {"this_property": ["Our DFT code, r²SCAN+rVV10 single point with Bader charges (2 atoms, 15×15×15 k-mesh): 7 s on 4 vCPUs (AMD EPYC)."]}}